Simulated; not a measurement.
{"formula": "SnBi2Te", "space_group": "P4/nmm", "property": "band gap", "method": {"name": "HSE06, without phonons or spin–orbit coupling, but for the values that name the coupling", "program": "dft", "known_error": "In our tests HSE06 closed several narrow gaps, of up to 0.3 eV, and an optical one of 0.75 eV. A zero can also be false where the real crystal has a lower symmetry."}, "notes": ["The calculation keeps the crystal's symmetry, so it could miss a gap that needs orbitals or charges to order, or atoms to pair."], "caution": "The crystal's structure or ground state is in some doubt; see the notes after the results.", "values": {"band_gap_eV": 0.0, "band_gap_with_spin_orbit_eV": 0.0}, "structure": {"origin_choice": 2, "cell": {"a": 4.52, "c": 12.996}, "sites": [["Sn", "2c", 0.25, 0.25, 0.1108], ["Bi", "2c", 0.25, 0.25, 0.3669], ["Bi", "2c", 0.25, 0.25, 0.6044], ["Te", "2c", 0.25, 0.25, 0.8797]], "relaxed_in": "r²SCAN+rVV10", "starting_structure": "a calculated one from the Alexandria database"}, "ground_state": {"method": "r²SCAN+rVV10", "program": "dft", "energy_above_hull_meV_per_atom": 44, "band_gap_eV": 0.0, "band_gap_with_spin_orbit_eV": 0.0, "magnetic_order": "none"}, "notes_on_the_results": {"notes": ["The valence and conduction bands overlap, by at least 0.18 eV.", "When HSE06 is made self-consistent with spin–orbit coupling, any gap is still under 0.05 eV.", "The remaining notes are on the crystal's structure and ground state.", "The crystal's relaxation began in space group P2_1/m with 8 atoms in the primitive cell, and ended within 0.03 Å of the higher symmetry of space group P4/nmm.", "The ground state's bands, in r²SCAN+rVV10, touch or overlap only slightly, and that functional can close a real gap.", "Spin–orbit coupling takes the ground state's density of states at the Fermi level from 0.14 to 0.20 per eV per atom."]}, "run_times": {"this_property": ["HSE06 single point with band energies (8 atoms, 60 k-points, bands at 13 k-points): 28 s on 16 vCPUs (AMD EPYC).", "HSE06+SOC single point with band energies (8 atoms, 60 k-points, bands at 4 k-points): 2.7 min on 32 vCPUs (AMD EPYC).", "Together these used 93 vCPU-minutes."]}}